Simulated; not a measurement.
{"formula": "Ba5V3O12F", "space_group": "P6_3/m", "property": "point defect", "of": {"defect": "O vacancy", "site": ["O", "12i", 0.0918, 0.3466, 0.5765]}, "method": {"name": "DD-RSH-CAM supercell at one k-point, with the atoms held where r²SCAN left them after a search in PBEsol, and corrected for its size", "program": "VASP 6.6.1, with our DFT code for the band gap and the permittivities, and pydefect 0.10.1 for the correction", "known_error": "Seven anion vacancies' levels were 0.2 eV from measured ones on average."}, "notes": ["VASP then ran DD-RSH-CAM on four of the defect's structures and on the perfect cell, with the atoms held. Those are the states that were stable in r²SCAN or might become so, and the hybrid hasn't tested any other charge. The valence-band top is the perfect cell's highest level, moved by r²SCAN's step from its k-point to the true top, and the gap of 7.9 eV is DD-RSH-CAM's by our DFT code. DD-RSH-CAM's share of exact exchange falls from 100% at short range to 31% at long range, which is the inverse of the crystal's electronic permittivity, and is half way between at 0.4 Å. Where a band edge is made of d levels whose shell isn't full, DD-RSH-CAM's gap can be far too wide: by 1 to 3 eV in the monoxides from MnO to NiO (Liu et al., 2020, J. Phys.: Condens. Matter 32, 015502). In our tests it is 0.7 eV too wide in TiO₂, whose shell is empty, and in LiCoO₂, whose cobalt has no moment, it is 6.5 eV where HSE06 gives 4.2.", "The remaining notes are on the crystal's structure and ground state.", "In our tests on thirteen oxides of pentavalent V, the gap in r²SCAN was from 13% narrower than the measured one to 30% wider, and more often wider."], "caution": "Some of these results are doubtful; see the notes after them.", "values": {"host_band_gap_eV": 7.92, "stable_charges": [2, 1, 0], "further_charges_may_be_stable": true, "transition_levels": [{"charges": "+2/+1", "above_valence_band_eV": 3.44, "below_conduction_band_eV": 4.48}, {"charges": "+1/0", "above_valence_band_eV": 4.75, "below_conduction_band_eV": 3.17}]}, "structure": {"cell": {"a": 10.448, "c": 7.871}, "sites": [["Ba", "4f", "1/3", "2/3", 0.0006], ["Ba", "6h", 0.0151, 0.2552, 0.25], ["V", "6h", 0.4015, 0.3677, 0.25], ["O", "6h", 0.1549, 0.6739, 0.25], ["O", "6h", 0.5339, 0.1249, 0.25], ["O", "12i", 0.0918, 0.3466, 0.5765], ["F", "2a", 0, 0, 0.25]], "relaxed_in": "r²SCAN", "starting_structure": "a calculated one from the Materials Cloud three-dimensional crystals database, as copied in the data set Massive Atomic Diversity"}, "ground_state": {"method": "r²SCAN", "program": "our DFT code", "energy_above_hull_meV_per_atom": 0, "magnetic_order": "none"}, "notes_on_the_results": {"notes": ["Charges from +2 to −2 were calculated, in a supercell of 84 atoms whose images lie 10.4 Å apart. There, at one mean-value k-point, away from Γ, VASP relaxed eleven defect structures with PBEsol, and then, with r²SCAN, the best at each charge that the defect held. A relaxation stops, often at its first step in the second functional, once it is predicted to gain under 4 meV more in the first or 8 meV in the second, and that gain is counted. One that runs out of steps may have up to 50 meV left. The size correction (after Kumagai and Oba) uses a static permittivity of 10.0 to 10.6 by axis. Of three sites it is on the one that is lowest at a charge of +2, by 1.88 and 1.92 eV in PBEsol. Its other charges were started only there, and on another site its levels may differ.", "A charge of −2 isn't counted, since its last carriers are probably the band's own, which only so small a cell holds near the defect.", "As the Fermi level rises through the gap, the defect's charge seems to go from +2 to +1, then 0, then −2. (+2/+1) lies 3.44 eV above the valence-band top and 4.48 eV below the conduction-band bottom. (+1/0) lies 4.75 eV above the valence-band top and 3.17 eV below the conduction-band bottom. (0/−2) isn't settled: at a charge of −1, its hole might trap itself in so polar a crystal, and no distortion that would trap it was calculated. Whatever that state's energy, the charges 0 and −2 cross 7.78 eV above the valence-band top and 0.13 eV below the conduction-band bottom. The charge of 0 may not be stable at all, since the state at a charge of −1 may lie lower.", "Counting from the valence-band top, the study from r²SCAN's energies, in HSE06's gap of 5.7 eV, has (+2/+1) at 2.84 eV; (+1/0) at 3.48 eV. That puts (+2/+1) 2.84 eV and (+1/0) 2.20 eV below HSE06's conduction-band bottom.", "At a charge of +2, one O atom nearby moves 2.8 Å, into the empty site (so that the vacancy is then on that atom's site), and then has 1 V at 1.68 Å. At a charge of +1, with one unpaired electron and 78% of the atoms' spin on one V, its nearest V (at first 1.71 Å away) moves about 0.2 Å outwards. At a charge of 0, its nearest V (at first 1.71 Å away) moves about 0.25 Å outwards. At a charge of −2, its nearest V (at first 1.71 Å away) moves about 0.25 Å outwards.", "At a charge of −2, DD-RSH-CAM leaves a force of 2.5 eV/Å, net of any in the perfect cell, on an atom, so that state might gain up to some tenths of an eV by relaxing.", "At a charge of +2 the vacancy has moved from the site that is named to a neighbouring one, which may be of another kind. Only the nearest neighbours are listed, so longer bonds may be left out.", "The study in r²SCAN has these doubts, which the hybrid hasn't tested. With the Fermi level at the valence-band top, F on O's site and a distant vacancy of F together cost 0.9 eV less, so there this vacancy may turn into such a pair."]}, "run_times": {"this_property": ["Our DFT code, r²SCAN DFPT permittivity and Born charges with their ground state (42 atoms, 3×3×3 k-mesh, further k-points of its own for the field's response): 34 s on 16 vCPUs (AMD EPYC).", "Our DFT code, RPA@r²SCAN dielectric matrix at one q-point with its ground state (42 atoms, 1 k-point, 3,104 empty bands, 100 eV screening cutoff): 1.7 min on 16 vCPUs (AMD EPYC).", "Our DFT code, DD-RSH-CAM single point (42 atoms, 12 k-points): 3.3 min on 16 vCPUs (Intel Xeon).", "Our DFT code, DD-RSH-CAM's screened stand-in single point with band energies (42 atoms, 12 k-points, bands at 2 k-points): 5.3 min on 16 vCPUs (Intel Xeon).", "Our DFT code, r²SCAN single point (42 atoms, 3×3×3 k-mesh): 34 s on 4 vCPUs (Intel Xeon).", "Our DFT code, HSE06 single point with band energies (42 atoms, 12 k-points, bands at 2 k-points): 5.6 min on 16 vCPUs (Intel Xeon).", "Our DFT code, r²SCAN single point with band energies (42 atoms, 36 k-points, bands at 4 k-points): 8 s on 16 vCPUs (AMD EPYC).", "Our DFT code, r²SCAN DFPT Γ-point phonons, permittivity and Born charges with their ground state (42 atoms, 3×3×3 k-mesh, further k-points of its own for the field's response): 3.0 min on 16 vCPUs (AMD EPYC).", "pydefect, finite-size charge corrections, 15 runs: 2 to 5 s each on 4 vCPUs, summing to 47 s.", "Its runs, timed or not, include those on the perfect crystal, and the semilocal search for the defect's structures."]}}